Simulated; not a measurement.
{"formula": "KHoP4O12", "space_group": "C2/c", "property": "band gap under pressure", "method": {"name": "r²SCAN, from cells of slightly less and more volume with the shape and atoms relaxed, at 0 K", "program": "our DFT code", "known_error": "In our tests of r²SCAN on nine mostly stiff crystals without moments, the gap's dE/d ln V was on average 1.0 eV from the measured one and its dE/dP 7 meV per GPa, though a soft crystal's error per GPa can be many times that; none of those tests used our PAW files with 4f in the core."}, "notes": ["With 4f held in the core, the band edges are those of the other electrons, and the real crystal may have a 4f level between them.", "The remaining notes are on the crystal's structure and ground state.", "Ho is calculated as trivalent, with its 4f electrons held in the core, so their moment and levels are left out. Its PAW file is pslibrary's, regenerated with an added f projector that was set by agreement with VASP.", "The gap in r²SCAN is usually too narrow, but the 4f levels that are left out, above all Pr's and Tb's, can really lie inside a wide gap, and make the real one narrower still."], "caution": "Some of these results are doubtful; see the notes after them.", "structure": {"cell": {"a": 7.796, "b": 12.299, "c": 10.398, "beta": 111.1}, "sites": [["K", "4e", 0, 0.1837, 0.25], ["Ho", "4e", 0, 0.8809, 0.25], ["P", "8f", 0.0427, 0.3282, 0.9972], ["P", "8f", 0.2198, 0.4766, 0.4395], ["O", "8f", 0.0561, 0.2414, 0.6018], ["O", "8f", 0.0676, 0.429, 0.91], ["O", "8f", 0.0995, 0.3702, 0.4334], ["O", "8f", 0.1444, 0.01, 0.4176], ["O", "8f", 0.2135, 0.3003, 0.1149], ["O", "8f", 0.2195, 0.0289, 0.6796]], "relaxed_in": "r²SCAN", "starting_structure": "a calculated one from the Materials Project"}, "values": {"gap_slope_with_pressure_meV_per_GPa": null, "gap_slope_with_log_volume_eV": null, "least_direct_gap_slope_with_log_volume_eV": -4.61, "hydrostatic_bulk_modulus_GPa": 38.3}, "ground_state": {"method": "r²SCAN", "program": "our DFT code", "energy_above_hull_meV_per_atom": 0, "band_gap_eV": 6.3, "magnetic_order_without_4f_moments": "none"}, "notes_on_the_results": {"notes": ["With 2% less and more volume (steps of 0.02 in ln V), and the shape and atoms relaxed, the pressure changes by +0.82 and −0.72 GPa, which is a bulk modulus of 38.3 GPa. Each 1% of volume changes a by 0.34%, b by 0.49% and c by 0.21%, and the angles too.", "The r²SCAN gap changes by +92 meV when squeezed and by −102 meV when stretched. Those make no single slope, as the top of the valence bands moves to another k-point when stretched. The squeezed side alone gives a dE/d ln V of −4.61 eV and the stretched side −5.10, and neither counts as a result.", "The least direct gap changes by +92 meV when squeezed and by −92 meV when stretched, so its dE/d ln V is −4.61 eV and its dE/dP is 120.3 meV per GPa."]}, "run_times": {"this_property": ["Our DFT code, r²SCAN relaxation in a fixed cell, 7 runs (36 atoms, 100 k-points): from 33 s (4 steps) to 64 s (7 steps) on 16 vCPUs (AMD EPYC), summing to 5.8 min.", "Our DFT code, r²SCAN single point with band energies, 3 runs (36 atoms): from 17 s (24 k-points, bands at 50 k-points) to 19 s (3×3×3 k-mesh, bands at 51 k-points) on 16 vCPUs (AMD EPYC), summing to 55 s.", "Together these used 1.8 vCPU-hours."]}}